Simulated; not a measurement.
{"material": "amorphous SiO₂/largely crystalline HfO₂ with an oxide layer of Po", "family": "dipole layers between amorphous silica and largely crystalline hafnia", "design": {"dopant": "Po", "codopant": null, "share": 50}, "added_cations_1e14_per_cm2": {"Po": 7.26}, "method": "Learned potentials made this structure. NEP89 quenched the two films, and PET-MAD relaxed them, and then, with every mass set to 25 u, melted the middle of the stack at 5000 K, held it at 3200 K for 4.5 ps, cooled it to 1400 K in 9 ps and then to 100 K, and relaxed it. r²SCAN at 500 eV (PAW, Γ point, dipole correction) then relaxed it for up to 12 steps, towards 0.12 eV/Å. Atoms tagged 0 stayed where the potentials put them, and those tagged 2 moved as one body. The undoped stacks' and crystalline oxides' values were calculated beforehand in the DFT code, with the same PAW files. A threshold shift is the vacuum step of a blank, which is the same stack with a layer of HfO₂, less this stack's.", "check_against_measurements": "This method missed its check: for six elements, differences between mean shifts were 0.32 V off, where 0.25 was allowed and predicting no change gives 0.44. That supports a large change's direction, and not its size. The other quantities are unchecked. No measured shift was compared for Po.", "limits": "There is no silicon channel, gate metal or fixed charge, and the layer was put at the interface by hand. The potentials have no explicit long-range electrostatics. PET-MAD's energies favour large dipoles more than r²SCAN's do, so it probably exaggerates differences between layers. The slab's free faces can set its gap. The melt's height is fixed by an assumed volume for each oxide, which the added thickness mostly repeats.", "note": "This is one small glass. Its step scatters from glass to glass by 0.6 to 1.2 V, depending on the layer, so only the mean of many is a prediction. A state's shares are as the DFT code divides it among the atoms, and another division would give other shares.", "zero_of_the_shifts": "The blank only adds HfO₂ to HfO₂, which should shift nothing, yet its vacuum step lies 0.26 ± 0.05 V from that of the stack with no layer, for an unknown cause. So the zero of these shifts is unsure by about that much, and those from the blank were mostly more negative than the measured ones.", "threshold_shift_of_all_cells_V": {"mean": -0.785, "standard_error": 0.059, "cells": 126, "mean_from_the_stack_with_no_layer": -0.517}, "r2SCAN": {"vacuum_step_hafnia_less_silica_eV": -0.543, "slab_gap_eV": 2.994, "highest_filled_state_shares": {"O": 0.95, "Si": 0.0, "Hf": 0.03, "Po": 0.02}, "lowest_empty_state_shares": {"O": 0.48, "Si": 0.02, "Hf": 0.03, "Po": 0.48}, "threshold_shift_V": -0.957, "largest_force_left_eV_per_angstrom": 0.297, "dopants": {"Po": {"effective_coordination_number": 4.49, "oxygen_bond_angstrom": 2.136, "share_of_its_oxygens_on_Si": 0.24, "share_of_its_oxygens_on_Hf": 0.76}}, "Si_O_Si_bridges": 42, "oxygens_on_one_Si": 12, "O_O_bonds": 0}, "structure_from_the_learned_potentials": {"cell_angstrom": [10.5, 10.5, 30.0], "elements": "O Si O O O O Si O O O Si O O O Si O O Si O Si O Si O O O Si O Si Si O Si Si O O O O Si O O O O O Si O O O O O Si Si Si Si O O O O O O O O Si O O Si Si Si O O Si O Si O O Hf O Hf Hf Hf Hf O Hf O Hf Hf O O Hf O Hf O Hf O Hf O O Hf O O O Hf O Hf O O O O O O O O O O Hf O O O O O O O O O O O Hf Hf Hf O Hf O O Hf O O O O Hf O Hf O Hf O O O O O O O Po O O O O Po Po Po O Po O Po Po Po O O O O O O", "tags": "010100001001101001000101011101000010001111011110110101011011111010010011112211221221121212112222111112212221122121222111122212211112121112222121111111111111111111111111", "positions_angstrom": [[2.121, 7.28, 5.457], [6.95, 8.947, 9.994], [10.264, 1.556, 8.192], [6.143, 2.557, 15.487], [2.691, 8.242, 7.946], [8.355, 8.876, 7.011], [4.831, 10.38, 6.34], [0.05, 10.174, 6.231], [7.145, 1.896, 11.529], [6.27, 8.581, 8.579], [0.687, 0.964, 6.968], [3.48, 9.748, 12.429], [1.287, 2.325, 10.182], [10.127, 7.461, 5.828], [3.004, 6.062, 15.443], [0.096, 8.623, 8.244], [5.405, 4.219, 6.607], [5.393, 5.247, 10.437], [1.073, 3.748, 7.797], [0.381, 2.865, 8.951], [3.674, 9.359, 5.762], [0.404, 5.546, 10.646], [3.021, 3.514, 5.934], [8.098, 7.928, 10.534], [0.8, 4.905, 5.473], [3.562, 2.41, 13.431], [8.577, 3.214, 14.625], [6.036, 2.893, 12.052], [0.868, 6.426, 6.04], [5.384, 3.654, 10.786], [1.425, 3.586, 6.221], [3.498, 0.993, 8.563], [4.831, 1.484, 5.866], [4.603, 10.494, 7.933], [7.596, 10.428, 9.875], [6.742, 6.724, 6.849], [9.913, 8.779, 6.781], [4.023, 2.496, 8.165], [3.381, 0.578, 10.118], [0.179, 2.943, 12.627], [8.166, 10.142, 12.374], [5.299, 7.973, 13.824], [6.857, 8.356, 7.093], [4.136, 5.84, 11.334], [1.578, 5.192, 11.754], [10.335, 4.284, 9.764], [6.833, 5.764, 10.963], [1.055, 6.288, 7.659], [3.035, 5.363, 12.452], [6.987, 3.682, 14.741], [1.317, 7.613, 8.549], [8.071, 6.638, 11.537], [0.813, 2.128, 5.818], [9.546, 1.45, 10.857], [2.126, 0.716, 7.711], [2.559, 1.762, 12.353], [1.049, 0.159, 11.575], [6.137, 9.443, 6.097], [10.033, 9.53, 15.91], [1.103, 6.925, 10.011], [2.668, 0.335, 11.555], [9.568, 6.003, 11.47], [2.892, 6.266, 13.821], [5.452, 5.758, 7.22], [8.176, 0.729, 11.16], [3.242, 7.932, 6.428], [4.287, 6.706, 6.613], [5.707, 8.886, 11.06], [4.372, 2.923, 6.622], [5.309, 5.519, 8.826], [0.494, 1.79, 11.544], [6.542, 3.93, 13.187], [4.303, 4.941, 20.863], [8.342, 8.964, 17.115], [2.584, 3.422, 22.522], [4.334, 4.836, 23.008], [6.875, 7.192, 14.904], [8.065, 5.176, 17.437], [4.334, 10.084, 23.021], [6.088, 5.948, 22.728], [4.364, 0.899, 19.659], [9.583, 3.419, 22.526], [0.834, 4.834, 23.008], [0.761, 0.432, 19.178], [7.784, 4.204, 20.867], [2.584, 0.696, 22.725], [9.446, 8.436, 20.328], [4.333, 8.71, 24.493], [9.657, 3.686, 20.333], [7.83, 3.461, 24.481], [0.74, 5.611, 17.946], [6.204, 1.988, 19.336], [9.585, 2.168, 24.11], [2.583, 8.67, 22.538], [4.33, 3.464, 24.479], [0.835, 10.082, 23.021], [2.41, 1.65, 19.573], [8.376, 7.031, 16.353], [4.077, 3.713, 18.576], [4.397, 5.626, 17.919], [0.9, 4.504, 20.914], [7.836, 4.834, 23.011], [0.833, 6.268, 24.539], [10.063, 0.708, 13.995], [4.334, 1.025, 24.538], [6.081, 3.424, 22.524], [6.081, 8.672, 22.538], [0.514, 7.289, 19.44], [9.901, 4.871, 16.43], [0.834, 1.024, 24.54], [0.837, 3.463, 24.479], [0.849, 2.844, 15.306], [2.584, 7.415, 24.117], [7.809, 9.777, 20.847], [7.839, 6.268, 24.542], [9.584, 0.691, 22.73], [6.086, 0.697, 22.728], [3.592, 4.642, 16.099], [1.598, 6.336, 16.173], [7.992, 7.151, 21.119], [5.69, 10.061, 18.527], [9.585, 5.946, 22.724], [9.582, 8.668, 22.537], [4.334, 6.269, 24.537], [5.888, 3.727, 20.313], [7.832, 10.082, 23.023], [6.084, 2.172, 24.109], [7.803, 3.228, 17.49], [2.716, 3.659, 20.23], [10.033, 1.879, 19.739], [7.944, 7.986, 18.828], [2.585, 2.173, 24.107], [4.365, 9.89, 20.915], [2.583, 5.948, 22.723], [3.365, 1.841, 14.899], [9.757, 9.68, 18.575], [6.491, 1.741, 17.34], [7.834, 1.023, 24.543], [9.586, 7.414, 24.117], [0.834, 8.71, 24.493], [6.086, 7.417, 24.119], [4.344, 2.439, 20.907], [7.829, 8.708, 24.495], [4.228, 6.908, 16.15], [7.806, 9.073, 14.734], [7.799, 0.392, 16.849], [2.534, 9.52, 18.727], [6.264, 5.264, 18.589], [10.32, 4.266, 14.334], [3.5, 3.984, 13.163], [4.502, 7.62, 18.663], [9.433, 5.194, 18.916], [0.762, 9.642, 20.799], [2.446, 7.966, 20.07], [5.518, 9.702, 12.899], [6.447, 8.269, 20.38], [6.874, 5.148, 15.479], [9.568, 9.261, 13.782], [6.302, 8.414, 16.538], [9.96, 1.224, 16.025], [4.472, 9.066, 17.199], [2.8, 2.576, 16.811], [7.869, 6.929, 13.119], [4.994, 1.895, 12.819], [2.625, 6.006, 18.885], [4.332, 1.236, 17.413], [1.212, 0.916, 17.138], [1.363, 3.83, 18.434]]}, "structure_after_r2SCAN": {"cell_angstrom": [10.5, 10.5, 30.0], "elements": "O Si O O O O Si O O O Si O O O Si O O Si O Si O Si O O O Si O Si Si O Si Si O O O O Si O O O O O Si O O O O O Si Si Si Si O O O O O O O O Si O O Si Si Si O O Si O Si O O Hf O Hf Hf Hf Hf O Hf O Hf Hf O O Hf O Hf O Hf O Hf O O Hf O O O Hf O Hf O O O O O O O O O O Hf O O O O O O O O O O O Hf Hf Hf O Hf O O Hf O O O O Hf O Hf O Hf O O O O O O O Po O O O O Po Po Po O Po O Po Po Po O O O O O O", "tags": "010100001001101001000101011101000010001111011110110101011011111010010011112211221221121212112222111112212221122121222111122212211112121112222121111111111111111111111111", "positions_angstrom": [[2.121, 7.28, 5.457], [7.015, 8.99, 9.944], [10.264, 1.556, 8.192], [6.246, 2.556, 15.312], [2.691, 8.242, 7.946], [8.355, 8.876, 7.011], [4.831, 10.38, 6.34], [0.05, 10.174, 6.231], [7.121, 1.897, 11.245], [6.27, 8.581, 8.579], [0.687, 0.964, 6.968], [3.533, 9.799, 12.443], [1.348, 2.335, 10.134], [10.127, 7.461, 5.828], [3.09, 6.111, 15.348], [0.096, 8.623, 8.244], [5.405, 4.219, 6.607], [5.41, 5.274, 10.415], [1.073, 3.748, 7.797], [0.381, 2.865, 8.951], [3.674, 9.359, 5.762], [0.425, 5.53, 10.611], [3.021, 3.514, 5.934], [8.129, 7.932, 10.479], [0.8, 4.905, 5.473], [3.624, 2.431, 13.334], [8.683, 3.273, 14.502], [6.074, 2.883, 11.901], [0.868, 6.426, 6.04], [5.349, 3.684, 10.713], [1.425, 3.586, 6.221], [3.498, 0.993, 8.563], [4.831, 1.484, 5.866], [4.603, 10.494, 7.933], [7.753, 10.413, 9.71], [6.742, 6.724, 6.849], [9.913, 8.779, 6.781], [4.023, 2.496, 8.165], [3.403, 0.554, 10.107], [0.252, 3.008, 12.554], [8.163, 10.219, 12.24], [5.336, 8.013, 13.699], [6.857, 8.356, 7.093], [4.178, 5.909, 11.302], [1.621, 5.182, 11.688], [10.326, 4.271, 9.748], [6.87, 5.754, 10.899], [1.055, 6.288, 7.659], [3.072, 5.383, 12.382], [7.085, 3.697, 14.583], [1.317, 7.613, 8.549], [8.102, 6.633, 11.465], [0.813, 2.128, 5.818], [9.602, 1.531, 10.807], [2.126, 0.716, 7.711], [2.574, 1.8, 12.279], [1.07, 0.166, 11.566], [6.137, 9.443, 6.097], [10.133, 9.539, 15.667], [1.108, 6.93, 10.006], [2.694, 0.338, 11.544], [9.594, 5.99, 11.428], [2.879, 6.292, 13.734], [5.452, 5.758, 7.22], [8.233, 0.772, 10.998], [3.242, 7.932, 6.428], [4.287, 6.706, 6.613], [5.781, 9.048, 11.009], [4.372, 2.923, 6.622], [5.309, 5.519, 8.826], [0.563, 1.825, 11.515], [6.652, 3.893, 13.021], [4.49, 4.945, 20.614], [8.468, 8.978, 16.898], [2.736, 3.43, 22.26], [4.486, 4.844, 22.746], [6.885, 7.192, 14.78], [8.208, 5.254, 17.292], [4.486, 10.091, 22.759], [6.24, 5.956, 22.466], [4.509, 0.889, 19.43], [9.735, 3.426, 22.264], [0.986, 4.841, 22.746], [0.923, 0.426, 18.922], [7.932, 4.198, 20.605], [2.736, 0.704, 22.463], [9.604, 8.403, 20.091], [4.485, 8.717, 24.231], [9.795, 3.663, 20.109], [7.982, 3.469, 24.219], [0.93, 5.656, 17.845], [6.366, 1.956, 19.147], [9.737, 2.175, 23.848], [2.735, 8.678, 22.276], [4.483, 3.472, 24.217], [0.987, 10.09, 22.759], [2.58, 1.7, 19.209], [8.472, 7.049, 16.112], [4.279, 3.666, 18.322], [4.509, 5.622, 17.751], [1.034, 4.502, 20.646], [7.988, 4.842, 22.749], [0.986, 6.276, 24.277], [10.038, 0.787, 13.83], [4.487, 1.033, 24.276], [6.233, 3.432, 22.262], [6.234, 8.679, 22.276], [0.729, 7.324, 19.266], [10.058, 4.958, 16.266], [0.987, 1.032, 24.278], [0.989, 3.47, 24.217], [0.94, 2.88, 15.19], [2.736, 7.423, 23.855], [7.957, 9.754, 20.572], [7.992, 6.276, 24.28], [9.736, 0.699, 22.468], [6.238, 0.704, 22.466], [3.555, 4.65, 15.977], [1.756, 6.535, 16.146], [8.179, 7.119, 20.882], [5.859, 10.0, 18.383], [9.738, 5.954, 22.462], [9.734, 8.675, 22.275], [4.486, 6.277, 24.275], [6.043, 3.702, 20.098], [7.985, 10.089, 22.761], [6.237, 2.18, 23.847], [7.936, 3.286, 17.311], [2.866, 3.716, 19.973], [10.202, 1.873, 19.474], [8.126, 7.911, 18.578], [2.737, 2.18, 23.845], [4.412, 9.82, 20.649], [2.735, 5.956, 22.461], [3.466, 1.831, 14.78], [9.902, 9.686, 18.341], [6.642, 1.771, 17.161], [7.987, 1.03, 24.281], [9.738, 7.422, 23.855], [0.986, 8.717, 24.231], [6.238, 7.425, 23.857], [4.465, 2.425, 20.671], [7.982, 8.716, 24.233], [4.419, 6.88, 15.962], [7.838, 9.107, 14.548], [7.962, 0.443, 16.635], [2.704, 9.577, 18.518], [6.397, 5.321, 18.392], [10.42, 4.296, 14.248], [3.575, 4.012, 13.076], [4.55, 7.624, 18.488], [9.594, 5.221, 18.741], [0.961, 9.644, 20.558], [2.654, 8.108, 19.954], [5.557, 9.76, 12.863], [6.642, 8.213, 20.152], [6.931, 5.151, 15.319], [9.575, 9.337, 13.583], [6.413, 8.458, 16.384], [10.05, 1.243, 15.853], [4.599, 9.091, 17.049], [2.904, 2.539, 16.725], [7.905, 6.941, 13.031], [5.033, 1.895, 12.671], [2.798, 5.834, 18.83], [4.523, 1.192, 17.236], [1.321, 0.885, 16.9], [1.498, 3.8, 18.156]]}, "run_times": ["melt and quench of 2 cells with the learned potential PET-MAD, 64 runs (168 atoms): 2,073 to 5,626 s each on 4 vCPUs (AMD EPYC, Intel Xeon).", "r²SCAN relaxation, 128 runs (168 atoms): 518 to 2,267 s each on 16 vCPUs (AMD EPYC, Intel Xeon).", "HSE06 single point, 4 runs (168 atoms): 678 to 897 s each on 16 vCPUs (AMD EPYC)."]}